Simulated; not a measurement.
{"guest": "W", "face": "Ir(111)", "about": "W in place of Ir, from the face inwards. That bears on whether it gathers at the face of a growing film of Ir, or is buried in it. The face was cut from the crystal with a = 3.86 Å.", "method": "Plane-wave PAW DFT in VASP 6.6.1, with its usual datasets at 450 eV. rev-vdW-DF2 made the structures, from the proposals of the learned potential PET-MAD. RPBE, BEEF-vdW and r²SCAN+rVV10 are single points on those, with all lengths scaled to each one's own lattice. The face is an ideal one, in a small cell with no other defect, and energies are electronic unless they say otherwise. The slab is Ir54, 11.1 Å thick with its lowest 18 atoms held, in a cell of 0.58 nm² by 24.6 Å. Its k-mesh is 3×3 for structures and 4×4 shifted for energies, which are extrapolated from a Gaussian smearing of 0.2 eV, and have a dipole correction. The slab's runs have no spin, and each state was tested for a magnet from one start in rev-vdW-DF2. Against rev-vdW-DF2's, lengths are +0.7% in RPBE, +0.6% in BEEF-vdW, -0.4% in r²SCAN+rVV10. The guest is counted from solid W, and the atom that it replaces from solid Ir.", "search": "One Ir atom was replaced in each of 3 of its planes. At each site, PET-MAD relaxed 32 starts up to 1.5 Å off the site, and DFT the lowest one or two that stayed within 2.4 Å of it and left the other atoms on theirs. Any structure in which whole planes of the film had slid was set aside, even if lower, since these values are for the unfaulted film. The guest may be lower between the atoms, on top of the face, or where a neighbour has filled the site, none of which is sought here, and nor is any barrier.", "known_errors": ["Our check against measurements, mostly quoted ones, had only lone atoms in pure metals, with no halogen and only two on a lattice site. It added the interstitials' zero-point energies. For the deepest H's energy against the enthalpy of solution in the bulk, in 14 cases (H), rev-vdW-DF2 was off by a mean 0.11 eV (24% of their mean size), and by 21% in the changes between them, which met our mark. The first figure is 42% in RPBE, 52% in BEEF-vdW and 23% in r²SCAN+rVV10. For the face's state against the deepest, beside the enthalpy of segregation, in 15 cases (C, S, Si and H), rev-vdW-DF2 was off by a mean 0.29 eV (23% of their mean size), and by 56% in the changes between them, which missed our mark. The first figure is 25% in RPBE, 25% in BEEF-vdW and 30% in r²SCAN+rVV10. Those on a lattice site were off by 0.70 eV (50%) and 0.75 eV (79%), against measurements that we had marked beforehand as weak.", "In random samples, the differences between a case's states and tops moved by a mean 0.01 eV (1% of their mean size) and at most 0.10 eV, in 174 cases, with two more k-points each way in rev-vdW-DF2. Lone atoms' formation energies then moved by a mean 0.01 eV (1% of their mean size) and at most 0.14 eV, in 171 cases. The Bader charges' grid wasn't tested.", "Our DFT code, a second code with its own datasets, differed on the energies between states and tops by a mean 0.02 eV (1% of their mean size) and at most 0.14 eV, in 122 cases, and in r²SCAN+rVV10 by a mean 0.02 eV (1% of their mean size) and at most 0.15 eV, in 122 cases. It didn't repeat the formation energies.", "On lattice sites, a larger slab moved those differences in rev-vdW-DF2 by a mean 0.11 eV (13% of their mean size) and at most 0.53 eV, in 18 cases, and the formation energies by a mean 0.09 eV (5% of their mean size) and at most 0.59 eV, in 20 cases.", "Between the atoms, a larger slab moved those differences in rev-vdW-DF2 by a mean 0.08 eV (4% of their mean size) and at most 0.37 eV, in 9 cases, and the formation energies by a mean 0.05 eV (4% of their mean size) and at most 0.20 eV, in 9 cases.", "With three times the starts, on the same potential, 1 of 119 states and 1 of 15 tops were new or over 0.05 eV lower."], "sites": [{"site_under_the_outermost_atoms_Å": 0.0, "the_guest_lies": "in the site", "formation_energy_eV": {"rev-vdW-DF2": -0.79, "RPBE": -0.71, "BEEF-vdW": -0.67, "r²SCAN+rVV10": -0.79, "range": "0.12 eV, 16% of their mean size", "signs": "agree"}, "energy_over_that_at_4.4_Å_eV": {"rev-vdW-DF2": 0.48, "RPBE": 0.54, "BEEF-vdW": 0.57, "r²SCAN+rVV10": 0.5, "range": "0.09 eV, 17% of their mean size", "signs": "agree"}, "in_rev-vdW-DF2": {"move_off_the_site_Å": 0.02, "height_over_the_clean_face's_outermost_atoms_Å": -0.02, "nearest_neighbours_Å": {"Ir": [2.64, 2.64, 2.64, 2.71, 2.71, 2.71, 2.71, 2.71, 2.71]}, "bader_charge_e": 1.1, "largest_move_of_a_film_atom_Å": 0.04, "it_and_its_neighbours_Å": "W 0.00 0.00 -0.02; Ir -1.35 0.78 -2.15; Ir 0.00 -1.56 -2.15; Ir 1.35 0.78 -2.15; Ir 1.36 -2.34 0.01; Ir -1.36 -2.34 0.01; Ir 1.35 2.35 0.01; Ir 2.71 -0.01 0.01; Ir -1.35 2.35 0.02; Ir -2.71 -0.01 0.02"}}, {"site_under_the_outermost_atoms_Å": 2.2, "the_guest_lies": "in the site", "formation_energy_eV": {"rev-vdW-DF2": -1.76, "RPBE": -1.74, "BEEF-vdW": -1.72, "r²SCAN+rVV10": -1.84, "range": "0.12 eV, 7% of their mean size", "signs": "agree"}, "energy_over_that_at_4.4_Å_eV": {"rev-vdW-DF2": -0.48, "RPBE": -0.49, "BEEF-vdW": -0.49, "r²SCAN+rVV10": -0.54, "range": "0.06 eV, 12% of their mean size", "signs": "agree"}, "in_rev-vdW-DF2": {"move_off_the_site_Å": 0.06, "height_over_the_clean_face's_outermost_atoms_Å": -2.12, "nearest_neighbours_Å": {"Ir": [2.64, 2.64, 2.64, 2.69, 2.69, 2.69, 2.69, 2.69, 2.69, 2.77, 2.77, 2.77]}, "bader_charge_e": 1.29, "largest_move_of_a_film_atom_Å": 0.04, "it_and_its_neighbours_Å": "W 0.00 0.00 -2.12; Ir 0.00 1.55 0.02; Ir -1.34 -0.77 0.02; Ir 1.34 -0.77 0.02; Ir -1.35 2.33 -2.18; Ir 1.35 2.33 -2.18; Ir -1.34 -2.33 -2.18; Ir 1.34 -2.33 -2.18; Ir -2.69 0.00 -2.18; Ir 2.69 0.00 -2.18; Ir -1.36 0.78 -4.40; Ir 1.36 0.78 -4.40; Ir 0.00 -1.57 -4.40"}}, {"site_under_the_outermost_atoms_Å": 4.4, "the_guest_lies": "in the site", "formation_energy_eV": {"rev-vdW-DF2": -1.28, "RPBE": -1.25, "BEEF-vdW": -1.24, "r²SCAN+rVV10": -1.3, "range": "0.06 eV, 5% of their mean size", "signs": "agree"}, "in_rev-vdW-DF2": {"move_off_the_site_Å": 0.01, "height_over_the_clean_face's_outermost_atoms_Å": -4.39, "nearest_neighbours_Å": {"Ir": [2.7, 2.7, 2.7, 2.7, 2.7, 2.7, 2.72, 2.72, 2.72, 2.72, 2.72, 2.72]}, "bader_charge_e": 1.22, "largest_move_of_a_film_atom_Å": 0.04, "it_and_its_neighbours_Å": "W 0.00 0.00 -4.39; Ir 1.35 2.34 -4.39; Ir -1.35 2.34 -4.39; Ir 2.70 0.00 -4.39; Ir -1.35 -2.34 -4.39; Ir 1.35 -2.34 -4.39; Ir -2.70 0.00 -4.39; Ir 1.36 -0.78 -2.17; Ir 0.00 1.57 -2.17; Ir -1.36 -0.78 -2.17; Ir -1.36 0.78 -6.62; Ir 0.00 -1.57 -6.62; Ir 1.36 0.78 -6.61"}}], "run_times": ["rev-vdW-DF2 single points on a crystal at several volumes in VASP, 2 runs (1 atoms): 359 to 403 s each on 16 vCPUs (AMD EPYC).", "RPBE single points on a crystal at several volumes in VASP, 2 runs (1 atoms): 21 to 35 s each on 16 vCPUs (AMD EPYC).", "BEEF-vdW single points on a crystal at several volumes in VASP, 2 runs (1 atoms): 226 to 228 s each on 16 vCPUs (Intel Xeon).", "r²SCAN+rVV10 single points on a crystal at several volumes in VASP, 2 runs (1 atoms): 80 to 94 s each on 16 vCPUs (AMD EPYC).", "a search with the learned potential PET-MAD, 4 runs (54 atoms): 34 to 76 s each on 16 vCPUs (AMD EPYC, Intel Xeon).", "rev-vdW-DF2 relaxation of a slab in VASP, with the learned potential PET-MAD choosing the steps, 5 runs (54 atoms): 651 to 1,068 s each on 16 vCPUs (AMD EPYC).", "rev-vdW-DF2 single point on a slab in VASP, with Bader's charges by critic2, 4 runs (54 atoms): 390 to 699 s each on 16 vCPUs (AMD EPYC, Intel Xeon).", "RPBE, BEEF-vdW and r²SCAN+rVV10 single points on a slab in VASP, 4 runs (54 atoms): 1,571 to 2,951 s each on 16 vCPUs (AMD EPYC).", "rev-vdW-DF2 test for spin in VASP, 4 runs (54 atoms): 1,360 to 1,951 s each on 16 vCPUs (AMD EPYC)."]}